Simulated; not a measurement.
{"film": "amorphous Ta₃N₅", "guest": "Hf", "method": "Plane-wave PAW DFT in our DFT code, at Γ, in fixed periodic cells with one added atom of the guest. Many starts were proposed by a learned potential, and r²SCAN found every structure here, with a cutoff of 330 eV, coarse grids and a held total spin. Energies are single points at those structures, with a free spin and the program's search for lower electronic states, in r²SCAN, r²SCAN+rVV10 and PBEsol at 570 eV, and in HSE06 and DD-PBE0 at 510 eV. (The cutoffs are smooth, and the program's warnings quote their upper ends, 10% higher.) Another method may prefer another site, spin or path than r²SCAN's. DD-PBE0 is PBE0 with 1/ε∞ of exact exchange, here 0.11. A full shell with a wide gap was tested for a magnetic state only in r²SCAN. There is no spin–orbit coupling, and no thermal or zero-point term. A cell's highest filled and lowest empty Kohn–Sham levels are given where they lie at the guest, shifted for its images, which can put them outside the gap.", "cells": "The film is modelled by 5 periodic cells, with no surface, which were chosen from 8 for a low energy and a wide gap. They were quenched from the melt, with springs to keep hot anions from pairing: 3 by the learned potential NEP89, under 1 GPa, at a median of about 40 K/ps and 2 by the learned potential PET-MAD-S 1.6 at a median of about 300 K/ps. The learned potential PET-MAD-S 1.6 then annealed each briefly and kept whichever of 230 or more local disturbances lowered it, and r²SCAN+rVV10 relaxed it to zero stress. This record uses 2 of them.", "check_against_measurements": "We found no measured energy of solution or charge level to check these against. Ten ions' bonds in silica, two silicate glasses and As₂Se₃ were a mean of 3.7% from those in X-ray absorption, and mostly too long, which missed our mark of 3%. The measured ions have compensating charges nearby, which these lack, and six are in a glass of another composition.", "known_errors": "Cells scatter by a median 0.14 eV, and in 10 trials another seed's first search moved the stablest energy by a mean of 0.15 eV (each about 6% of a typical one), and at worst by 0.65 eV. In cells four times as large, 9 energies at charge +1 moved by a mean of 0.02 eV (about 1%), 16 at +2 by 0.10 eV (2%), and 10 at higher charges by 0.25 eV (5%), and at worst by 0.53 eV. About a tenth of charged sites have a potential that is centred away from the guest, and can be further off. VASP's r²SCAN, at the same structures, differed from 21 energies of solution by a mean of 0.04 eV (1.5%). A search twice as hard found a site over 0.1 eV lower for 16 of 81 charges, and ended that much higher for 3. Real films have rarer and deeper sites, and other defects, than a few small cells do, and their density may differ.", "film_alone": {"atoms_in_a_cell": {"N": 70, "Ta": 42}, "density_g_per_cm3": 10.28, "r²SCAN_permittivity_at_Γ_as_a_median_of_three_cells": {"static": 42.15, "optical": 8.98}, "gap_at_Γ_eV": {"r²SCAN": 1.71, "r²SCAN+rVV10": 1.7, "PBEsol": 1.41, "HSE06": 2.33, "DD-PBE0": 2.14}}, "definitions": "An energy of solution is that of moving one atom from its own crystal (hcp Hf, relaxed in each semilocal method on a dense mesh), or from the vacuum, to the lowest site found in a cell. Any electrons go to or from the middle of that method's gap. A real contact sets another Fermi level, and each eV higher adds the charge × 1 eV, so a negative energy needn't mean that the metal dissolves. A charge is the whole cell's, and needn't be the guest's oxidation state. Its images are corrected by Kumagai and Oba's scheme. Charges from 0 to +4 were tried. A learned potential relaxed over 100 starts in a cell, in its voids and its bonds, and at each charge r²SCAN relaxed the lowest few and some others. The guest replaces no atom, so a slow reaction with the film could end lower. A charge has values only if r²SCAN leaves no loose electron, hole or spin in the film in at least half of the cells, though the film's own bonds may take up or give a pair of electrons. A level under 0 or over the gap lies in a band. Two of the film's atoms count as bonded up to 0.33 Å over their covalent radii's sum, unless both are Si, Ge, B or P and they share two or more N, O or C neighbours. A bond is listed as broken or made only if their distance also changes by over 0.5 Å, and a metal's contacts with metals, Si or Ge aren't listed.", "stablest_charge_at_mid-gap": {"r²SCAN": "+4", "r²SCAN+rVV10": "+4", "PBEsol": "+4", "HSE06": "+4", "DD-PBE0": "+4"}, "its_mean_energy_of_solution_eV": {"from_its_crystal": {"r²SCAN": -7.12, "r²SCAN+rVV10": -7.36, "PBEsol": -6.71}, "from_the_free_atom": {"r²SCAN": -13.48, "r²SCAN+rVV10": -14.04, "PBEsol": -13.77, "HSE06": -13.76, "DD-PBE0": -13.22}}, "references'_moments_μB": {"the_free_atom": 2.0}, "methods_agree_on": {"the_sign_from_its_crystal": true, "the_sign_from_the_free_atom": true}, "by_charge": {"+4": {"mean_from_its_crystal_eV": {"r²SCAN": -7.12, "r²SCAN+rVV10": -7.36, "PBEsol": -6.71}, "mean_from_the_free_atom_eV": {"r²SCAN": -13.48, "r²SCAN+rVV10": -14.04, "PBEsol": -13.77, "HSE06": -13.76, "DD-PBE0": -13.22}, "r²SCAN_lowest_sites": {"cell 1": {"from_its_crystal_eV": -7.86, "charge_correction_in_that_eV": 0.51, "film's_bonds_changed": {"broken": {"Ta–N": 57}, "made": {"Ta–N": 54}}, "neighbours_Å": "N 2.12, N 2.12, N 2.14, N 2.18, N 2.21", "guest's_Bader_charge_e": 2.56, "cell's_moment_μB": 0, "atoms_within_3.6_Å_of_the_guest_xyz": "N 0.89 -0.64 -1.81; N -0.13 2.09 -0.33; N -1.98 0.61 0.52; N 1.36 -0.17 1.70; N -0.37 -2.07 0.69; Ta 1.25 -2.14 2.16; Ta -1.91 2.65 0.50"}, "cell 2": {"from_its_crystal_eV": -6.37, "charge_correction_in_that_eV": 0.66, "film's_bonds_changed": {"broken": {"Ta–N": 8}, "made": {"Ta–N": 7}}, "neighbours_Å": "N 1.93, N 2.09, N 2.17, N 2.23, N 2.35, N 2.71, N 2.90", "guest's_Bader_charge_e": 2.45, "cell's_moment_μB": 0, "atoms_within_3.6_Å_of_the_guest_xyz": "N -0.21 -0.42 -1.87; N 1.80 1.04 -0.26; N -1.00 -1.53 1.17; N -0.70 2.12 -0.11; N 1.57 -1.70 -0.40; N -2.71 0.13 0.06; N 0.01 1.24 2.62; Ta 0.33 2.85 1.41; Ta 3.09 -0.27 -1.04; Ta -0.58 -3.25 0.36; Ta 0.90 -2.12 -2.39; Ta -2.56 1.89 0.99; Ta -1.24 -0.71 3.04; Ta 1.80 2.45 -1.63; N 0.81 -1.12 3.26"}}}}, "charges_with_no_value": {"0": "In r²SCAN an electron lies in the film, away from the guest, in most or all of the cells.", "+1": "In r²SCAN an electron lies in the film, away from the guest, in most or all of the cells.", "+2": "In r²SCAN an electron lies in the film, away from the guest, in most or all of the cells.", "+3": "In r²SCAN an electron lies in the film, away from the guest, in most or all of the cells."}, "run_times": ["the guest's starting places, by geometry alone, 2 runs: 6 to 7 s each on 4 vCPUs (AMD EPYC 9755).", "relaxations with a learned potential, and not DFT, 20 runs (113 atoms): 6 to 27 s each on one shared H100.", "relaxations at each charge, in r²SCAN at the searches' cutoff, in our DFT code, 2 runs (113 atoms): 82 to 97 s each on one H100.", "single points in r²SCAN, then r²SCAN+rVV10, then PBEsol, with the search for lower states, in our DFT code, 4 runs (112 to 113 atoms): 168 to 386 s each on 8 vCPUs (AMD EPYC, AMD EPYC 9755).", "single points in HSE06, then DD-PBE0, with the search for lower states, in our DFT code, 2 runs (112 atoms): 21 to 22 s each on one H200.", "relaxations at each charge, in r²SCAN at the searches' cutoff, in our DFT code, 2 runs: 1 to 2 s each on 4 vCPUs (AMD EPYC 9755).", "single points in HSE06, then DD-PBE0, with the search for lower states, in our DFT code, 2 runs (113 atoms): 21 to 28 s each on one H100.", "relaxations of the film with the guest taken out, in r²SCAN at the searches' cutoff, in our DFT code, 2 runs (112 atoms): 125 to 161 s each on 4 vCPUs (AMD EPYC 9755).", "single points in r²SCAN, with the search for lower states, in our DFT code, 2 runs (112 atoms): 193 to 267 s each on 8 vCPUs (AMD EPYC 9755).", "the free atom in r²SCAN, in our DFT code (1 atoms): 132 s on 8 vCPUs (AMD EPYC).", "the free atom in r²SCAN+rVV10, in our DFT code (1 atoms): 177 s on 8 vCPUs (AMD EPYC).", "the free atom in PBEsol, in our DFT code (1 atoms): 54 s on 8 vCPUs (AMD EPYC).", "the free atom in HSE06, in our DFT code (1 atoms): 108 s on 8 vCPUs (AMD EPYC).", "the free atom in DD-PBE0, in our DFT code (1 atoms): 166 s on 8 vCPUs (AMD EPYC 9755).", "the guest's own crystal, relaxed in r²SCAN, in our DFT code (2 atoms): 23 s on 8 vCPUs (AMD EPYC).", "the guest's own crystal, relaxed in r²SCAN+rVV10, in our DFT code (2 atoms): 26 s on 8 vCPUs (AMD EPYC).", "the guest's own crystal, relaxed in PBEsol, in our DFT code (2 atoms): 13 s on 8 vCPUs (AMD EPYC)."]}